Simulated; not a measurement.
{"series": "Knocking the modifier's own atom off bare Cu(111), along the normal (9 in the cell, or 13.7 per nm²)", "what_changes": "the modifier, and with it the site", "about": "These values are gathered from the members' own records, and the series may have further members that aren't given here. A pair of members is compared in the methods that have both. The methods disagree on it if two put it in opposite orders, each by more than any stated margin, and it's otherwise too close to tell if one is within that margin. Signs are counted likewise. A percentage is null where the mean size is within the margin. Agreement between methods doesn't show that they're right.", "quantities": [{"quantity": "the least kick that takes it off, in eV", "methods_and_checks": ["Molecular dynamics in r²SCAN in VASP, on few k-points, with each threshold found to within 3%. Where surfaces are compared, each has one site, chosen for its few bonds to the host, and beside a foreign atom if any is. It needn't be the easiest site. A group's atoms all get the same velocity, and the threshold for a recoil of just one of them could be quite different. A sample was searched again in other functionals. Three thresholds in r²SCAN were checked against electron-beam damage. A threshold's largest part is the energy to free an atom, which was checked by 24 elements' cohesive energies, without zero-point or spin–orbit terms. In r²SCAN those are a mean of 0.36 eV (6%) off, and the differences between elements 0.51 eV (25%), of which 94% have the right sign. The three thresholds meet the marks that were set beforehand, but those differences miss theirs, of 20%, so a comparison between elemental solids is rough."], "members": [{"member": "added Br: Br from atom 62, with 2 bonds to Cu", "note": "After a weaker kick it comes back while moving fast sideways, and might then bounce off.", "r²SCAN": 5.96}, {"member": "added Cl: Cl from atom 66, with 2 bonds to Cu", "r²SCAN": 6.76}, {"member": "added H: H from atom 64, with 3 bonds to Cu", "r²SCAN": 2.69}, {"member": "added I: I from atom 66, with 2 bonds to Cu", "note": "The search was stopped unfinished, for want of computing time. A kick of 6.846 eV took the I off, as I. One of 5.477 eV didn't."}, {"member": "added N: N from atom 66, with 4 bonds to Cu", "note": "Its own record lists doubts.", "r²SCAN": 6.11}, {"member": "added O: O from atom 67, with 3 bonds to Cu", "note": "Its own record lists doubts.", "r²SCAN": 6.8}, {"member": "added S: S from atom 68, with 4 bonds to Cu", "r²SCAN": 7.3}]}, {"quantity": "the frozen removal energy, in eV", "methods_and_checks": ["In VASP, on few k-points. The energy to take the kicked atoms far away with every atom frozen, theirs and the slab's, as single points on the r²SCAN structure. The slab and the free atoms are each neutral, and each the lowest that a few starting spins led to. The other methods start from r²SCAN's electronic states, and only rVV10 has long-range dispersion. Nothing relaxes, so it's more than a desorption energy. It can't be measured."], "members": [{"member": "added Br: Br from atom 62, with 2 bonds to Cu", "r²SCAN": 3.17, "r²SCAN+rVV10": 3.35, "PBEsol": 3.36, "RPBE": 2.58}, {"member": "added Cl: Cl from atom 66, with 2 bonds to Cu", "r²SCAN": 4.75, "r²SCAN+rVV10": 4.88, "PBEsol": 5.01, "RPBE": 4.17}, {"member": "added H: H from atom 64, with 3 bonds to Cu", "r²SCAN": 2.68, "r²SCAN+rVV10": 2.72, "PBEsol": 2.77, "RPBE": 2.34}, {"member": "added I: I from atom 66, with 2 bonds to Cu", "r²SCAN": 2.92, "r²SCAN+rVV10": 3.17, "PBEsol": 3.16, "RPBE": 2.25}, {"member": "added N: N from atom 66, with 4 bonds to Cu", "note": "Its own record lists doubts.", "r²SCAN": 5.66, "r²SCAN+rVV10": 5.77, "PBEsol": 6.47, "RPBE": 5.16}, {"member": "added O: O from atom 67, with 3 bonds to Cu", "note": "Its own record lists doubts.", "r²SCAN": 6.58, "r²SCAN+rVV10": 6.65, "PBEsol": 7.1, "RPBE": 5.91}, {"member": "added S: S from atom 68, with 4 bonds to Cu", "r²SCAN": 6.68, "r²SCAN+rVV10": 6.84, "PBEsol": 7.06, "RPBE": 5.82}], "agreement": {"margin": 0.1, "all methods": {"on_each_member's_sign": {"agree": 7, "disagree": 0}, "on_each_pair's_order": {"agree": 19, "disagree": 0, "too_close_to_tell": 2}}, "r²SCAN+rVV10 against r²SCAN": {"on_each_member's_sign": {"agree": 7, "disagree": 0}, "on_each_pair's_order": {"agree": 20, "disagree": 0, "too_close_to_tell": 1}, "mean_difference": 0.134, "mean_absolute_difference_as_percent_of_the_mean_size": 2.9, "mean_absolute_difference_in_changes_between_members_as_percent_of_their_mean_size": 4.1}, "PBEsol against r²SCAN": {"on_each_member's_sign": {"agree": 7, "disagree": 0}, "on_each_pair's_order": {"agree": 20, "disagree": 0, "too_close_to_tell": 1}, "mean_difference": 0.356, "mean_absolute_difference_as_percent_of_the_mean_size": 7.7, "mean_absolute_difference_in_changes_between_members_as_percent_of_their_mean_size": 13.6}, "RPBE against r²SCAN": {"on_each_member's_sign": {"agree": 7, "disagree": 0}, "on_each_pair's_order": {"agree": 19, "disagree": 0, "too_close_to_tell": 2}, "mean_difference": -0.601, "mean_absolute_difference_as_percent_of_the_mean_size": 13.0, "mean_absolute_difference_in_changes_between_members_as_percent_of_their_mean_size": 9.1}}}]}